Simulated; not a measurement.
{"formula": "TiNiIrZn", "space_group": "I-4m2", "property": "plasma frequency and Fermi velocity", "method": {"name": "r²SCAN", "program": "The DFT code and BoltzTraP2 26.3.1", "known_error": "In our tests on 28 metals, its plasma frequencies missed the measured ones by 13% in the median and were mostly too high, most of all in the magnets Fe and FeSn, at 1.7 and 2.6 times the measured."}, "notes": ["BoltzTraP2 interpolated the bands from 330 irreducible k-points. The sums over the Fermi surface are at 300 K, without spin–orbit coupling. The plasma frequency is Drude's, unscreened. All electrons are taken to have one mean free path λ, which isn't calculated. Correlations that make electrons heavier are left out."], "caution": "Some of these results are doubtful; see the notes after them.", "structure": {"cell": {"a": 3.943, "c": 6.837}, "sites": [["Ti", "2a", 0, 0, 0], ["Ni", "2c", 0, 0.5, 0.25], ["Ir", "2d", 0, 0.5, 0.75], ["Zn", "2b", 0, 0, 0.5]], "relaxed_in": "r²SCAN", "starting_structure": "a calculated one from the Alexandria database"}, "values": {"plasma_frequency_eV": 4.64, "rms_fermi_velocity_1e5_m_per_s": 5.7, "resistivity_times_mean_free_path_1e-16_ohm_m2": 13.3, "lowest_plasma_frequency_eV": 2.2, "highest_plasma_frequency_eV": 7.41, "resistivity_times_mean_free_path_along_best_axis_1e-16_ohm_m2": 5.35, "resistivity_times_mean_free_path_along_worst_axis_1e-16_ohm_m2": 51.2}, "ground_state": {"method": "r²SCAN", "program": "dft", "energy_above_hull_meV_per_atom": 0, "magnetic_order": "none"}, "notes_on_the_results": {"notes": ["The plasma frequency is 2.20 eV in the ab plane and 7.41 along c, with a root mean square of 4.64. On their own k-mesh, these sums have 0.34 states per eV and atom at the Fermi level.", "The resistivity times λ is 51.2 × 10⁻¹⁶ Ω m² in the ab plane and 5.35 along c, with a harmonic mean of 13.3.", "Its free electrons move almost only along one direction. Such a metal often opens a gap by a Peierls distortion, which needs a larger cell or less symmetry than the relaxation allows."]}, "run_times": {"this_property": ["r²SCAN single point with band energies, 3 runs (4 atoms, 800 k-points): from 13 s (bands at 163 k-points) to 19 s (bands at 320 k-points) on 4 vCPUs (AMD EPYC), summing to 51 s.", "BoltzTraP2, band interpolation and Boltzmann transport, 2 runs (4 atoms, 4 bands): 8 s (163 irreducible k-points) and 9 s (330 irreducible k-points) on 4 vCPUs (AMD EPYC).", "Together these used 4.5 vCPU-minutes."]}}